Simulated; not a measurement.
{"formula": "Cs3NpF6", "space_group": "C2/m", "property": "magnetic ground state among collinear orders", "method": {"name": "r²SCAN", "program": "dft", "known_error": "On compounds of Ce, Yb and the actinides in our tests, it told rightly whether a magnet has a net moment or is an antiferromagnet in 29 of 41, and gave moments to 30 of 43 that have no magnetic order."}, "notes": ["The moments are spins alone, and a site's is that within a sphere whose radius is about 0.4 of its atom's shortest bond.", "The values with spin–orbit coupling rest on a further run, with no atom moved and the spins started along c. All the others leave it out. A small change in an actinide's spin doesn't show that the coupling matters little.", "A partly filled 5f shell has several states in r²SCAN, and a calculation can end in one that is up to 0.1 eV per atom above the lowest, with another gap and another ranking of the magnetic orders.", "The moments on neptunium are the spins alone, without the orbital moment, which opposes the spin and is usually as large or larger. The real moments on neptunium, and their order, may be quite different, or they may vanish.", "r²SCAN puts the filled 5f levels of neptunium too high and the empty ones too low, so the real gap may be much wider than r²SCAN's, as it was by 1.5 to 2 eV in our tests of three dioxides.", "With spin–orbit coupling a gap in r²SCAN is usually too narrow, so it needn't be nearer the real one than the gap without."], "caution": "Some of these results are doubtful; see the notes after them.", "values": {"magnetic_order": "ferromagnetic", "kind_of_order_is_decided_in_this_method": false, "net_moment_μB_per_formula_unit": 4.0, "magnetisation_T": 0.18, "site_moments_μB": {"Np": 3.43}, "with_spin_orbit": {"sizes_of_spin_moments_μB": {"Np": 3.3}, "net_spin_moment_μB_per_formula_unit": 3.88}, "without_it_on_the_same_k_points": {"sizes_of_spin_moments_μB": {"Np": 3.43}, "net_spin_moment_μB_per_formula_unit": 4.0}, "list_of_orders": [{"order": "parallel spins", "energy_meV_per_magnetic_atom": 0}, {"order": "spins opposed in none of the Np–Np pairs at 7.00 Å, all at 7.03 Å and 2/3 at 7.19 Å", "energy_meV_per_magnetic_atom": 0.2}, {"order": "spins opposed in none of the Np–Np pairs at 7.00 Å, all at 7.03 Å and 1/3 at 7.19 Å", "energy_meV_per_magnetic_atom": 0.3}, {"order": "spins opposed in none of the Np–Np pairs at 7.00 Å, none at 7.03 Å and all at 7.19 Å", "energy_meV_per_magnetic_atom": 0.3}, {"order": "spins opposed in all of the Np–Np pairs at 7.00 Å, half at 7.03 Å and 2/3 at 7.19 Å", "energy_meV_per_magnetic_atom": 0.4}]}, "structure": {"cell": {"a": 12.188, "b": 7.003, "c": 7.183, "beta": 124.2}, "sites": [["Cs", "2a", 0, 0, 0], ["Cs", "4i", 0.2475, 0, 0.7274], ["Np", "2d", 0, 0.5, 0.5], ["F", "4i", 0.2873, 0, 0.1758], ["F", "8j", 0.0706, 0.2735, 0.355]], "relaxed_in": "r²SCAN", "starting_structure": "a calculated one from the Alexandria database"}, "ground_state": {"method": "r²SCAN", "program": "dft", "energy_above_hull_meV_per_atom": 13}, "notes_on_the_results": {"notes": ["By their coarse meshes of k-points, the list's energies can be several meV off.", "The magnetic order is undecided, since the lowest states are too close to rank with confidence. One of them has opposed spins and no net moment, and the values are for another. The spins lie 7.0 Å or more apart and hardly couple, so they would be paramagnetic at all but the lowest temperatures.", "This is the lowest state found from six collinear starts. The list's distances and energies, per Np, are from rougher runs with fewer k-points, on the structure relaxed from parallel spins. With the full k-points, and relaxed only where that promised a gain, the best other state lies within 0.1 meV per Np of it. In the rougher runs, an opposed order at +0.3 meV per Np has a gap in r²SCAN that is 0.05 eV wider than parallel spins'. The list leaves out further states, from +0.4 up."]}}